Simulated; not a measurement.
{"formula": "Ca2Ta2O7", "space_group": "Fd-3m", "property": "elastic stiffness", "method": {"name": "r²SCAN, from the stresses under strains of about 1% with the atoms relaxed, at 0 K", "program": "dft", "known_error": "In our tests of r²SCAN on semiconductors and insulators without moments, the bulk modulus was typically 6% from the measured one (167 crystals), and the shear modulus 4%, mostly too high (57)."}, "notes": ["The constants are the independent ones, in Voigt's notation.", "The first three moduli are a polycrystal's, as Hill's means of Reuss's and Voigt's bounds, and they give the sound speeds and the Debye temperature. The hydrostatic bulk modulus is a single crystal's, in the limit of zero pressure. The minimum conductivity is Cahill's estimate of what vibrations alone would carry in the same solid fully disordered, at high temperature, and isn't the crystal's.", "An elastically stable crystal can still have unstable vibrations.", "The values leave out spin–orbit coupling.", "The remaining notes are on the crystal's structure and ground state.", "A real form can lie above another if it is made at high pressure or temperature. DFT can also misrank two forms, as r²SCAN puts rutile above anatase, and hcp Co above bcc.", "The gap in r²SCAN is typically 20 to 30% too narrow, by our tests."], "values": {"bulk_modulus_GPa": 164, "shear_modulus_GPa": 108, "young_modulus_GPa": 266, "poisson_ratio": 0.23, "elastically_stable": true, "elastic_constants_GPa": {"C11": 290, "C12": 101, "C44": 118}, "density_g_per_cm3": 6.48, "hydrostatic_bulk_modulus_GPa": 164, "bulk_modulus_bounds_GPa": [164, 164], "shear_modulus_bounds_GPa": [107, 109], "universal_anisotropy_index": 0.06, "bulk_over_shear_modulus": 1.51, "young_moduli_along_x_y_z_GPa": [238, 238, 238], "linear_compressibilities_along_x_y_z_per_TPa": [2.04, 2.04, 2.04], "longitudinal_sound_speed_km_per_s": 6.89, "transverse_sound_speed_km_per_s": 4.08, "mean_sound_speed_km_per_s": 4.52, "debye_temperature_K": 574, "minimum_lattice_thermal_conductivity_W_per_m_K": 1.5}, "structure": {"origin_choice": 2, "cell": {"a": 10.432}, "sites": [["Ca", "16c", 0, 0, 0], ["Ta", "16d", 0.5, 0.5, 0.5], ["O", "8a", 0.125, 0.125, 0.125], ["O", "48f", 0.4326, 0.125, 0.125]], "relaxed_in": "r²SCAN", "starting_structure": "a measured one from the Crystallography Open Database"}, "ground_state": {"method": "r²SCAN", "program": "dft", "energy_above_hull_meV_per_atom": 15, "magnetic_order": "none"}, "notes_on_the_results": {"notes": ["The remaining notes are on the crystal's structure and ground state.", "The crystal lies 15 meV per atom above another structure of this formula, one built by analogy with a form of Ca₂Nb₂O₇, in space group P2_1."]}, "run_times": {"this_property": ["r²SCAN relaxation in a fixed cell for the elastic constants, 2 runs (22 atoms, 4×4×4 k-mesh, 4 steps): 13 s each on 16 vCPUs (AMD EPYC)."]}}